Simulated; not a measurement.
{"formula": "Na3SmMn3O3(AsO4)3", "space_group": "P6_3/m", "property": "band gap and magnetic moments under pressure", "method": {"name": "r²SCAN+U (U = 1.7 eV on Mn), from cells of slightly less and more volume with the shape and atoms relaxed, at 0 K", "program": "our DFT code", "known_error": "In our tests of r²SCAN on nine mostly stiff crystals without moments, the gap's dE/d ln V was on average 1.0 eV from the measured one and its dE/dP 7 meV per GPa, though a soft crystal's error per GPa can be many times that, and those tests say nothing of a magnet's slopes; none of those tests used our PAW files with 4f in the core."}, "notes": ["With 4f held in the core, the band edges are those of the other electrons, and the real crystal may have a 4f level between them.", "The remaining notes are on the crystal's structure and ground state.", "Sm is calculated as trivalent, with its 4f electrons held in the core, so their moment and levels are left out. Its PAW file is pslibrary's, regenerated with an added f projector that was set by agreement with VASP.", "Sm's empty 4f level may really lie below the conduction band, and narrow the gap.", "In our tests on oxides, the gap in r²SCAN with a U missed measured ones by 0.5 eV on average, and was about as often too wide as too narrow.", "r²SCAN+U can choose the wrong magnetic order, or give one to a crystal that really has none."], "caution": "Some of these results are doubtful; see the notes after them.", "values": {"gap_slope_with_pressure_meV_per_GPa": 2.3, "gap_slope_with_log_volume_eV": -0.19, "least_direct_gap_slope_with_log_volume_eV": 0.11, "log_moment_slope_with_log_volume": 0.12, "hydrostatic_bulk_modulus_GPa": 84.2}, "structure": {"cell": {"a": 11.114, "c": 6.005}, "sites": [["Na", "6h", 0.1024, 0.2628, 0.25], ["Sm", "2c", "1/3", "2/3", 0.25], ["Mn", "6g", 0.5, 0, 0], ["As", "6h", 0.3993, 0.2134, 0.25], ["O", "6h", 0.0868, 0.6136, 0.25], ["O", "6h", 0.2294, 0.1532, 0.25], ["O", "6h", 0.4164, 0.0707, 0.25], ["O", "12i", 0.1754, 0.4837, 0.5199]], "relaxed_in": "r²SCAN+U (U = 1.7 eV on Mn)", "starting_structure": "a measured one from the Crystallography Open Database"}, "ground_state": {"method": "r²SCAN+U", "program": "our DFT code", "energy_above_hull_meV_per_atom": 0, "band_gap_eV": 1.55, "magnetic_order_without_4f_moments": "ferromagnetic"}, "notes_on_the_results": {"notes": ["With 2% less and more volume (steps of 0.02 in ln V), and the shape and atoms relaxed, in the same magnetic order, the pressure changes by +1.76 and −1.61 GPa, which is a bulk modulus of 84.2 GPa. Each 1% of volume changes a by 0.35% and c by 0.31%.", "The r²SCAN+U gap changes by +3 meV when squeezed and by −5 meV when stretched, so dE/d ln V is −0.19 eV and dE/dP is 2.3 meV per GPa.", "The least direct gap changes by −3 meV when squeezed and by +1 meV when stretched, so its dE/d ln V is 0.11 eV and its dE/dP is −1.3 meV per GPa. The two sides differ, so that slope is rough.", "The integral of the spin density's size, which is 0.50 μB per atom, changes by −0.22% when squeezed and by +0.24% when stretched, so d ln m/d ln V is 0.12. The net moment doesn't change.", "Its elastic constants didn't settle whether the structure is mechanically stable, and these results are for it with its symmetry kept.", "A slope of under 1 eV in the volume is within the method's error, so even its sign is unsure."]}, "run_times": {"this_property": ["Our DFT code, r²SCAN+U relaxation in a fixed cell, 5 runs (50 atoms, 96 k-points, spin-polarised): from 47 s (4 steps) to 4.4 min (7 steps) on 16 vCPUs, summing to 8.6 min.", "Our DFT code, r²SCAN+U single point with band energies, 3 runs (50 atoms, 96 k-points, bands at 35 k-points, spin-polarised): 47 to 84 s each on 16 vCPUs, summing to 3.3 min.", "Together these used 3.2 vCPU-hours."]}}